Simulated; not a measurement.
{"formula": "La2Y4Sn3O2", "space_group": "I4/mmm", "property": "Mössbauer parameters", "of": {"nucleus": "119Sn"}, "method": {"name": "r²SCAN", "program": "dft", "known_error": "In our tests its isomer shifts missed 27 measured ones by 0.12 mm/s on average, and its splittings were typically a quarter off, and too large for tin(II)."}, "notes": ["The parameters are for atoms at rest. Velocities are for the γ ray of 23.87 keV. The splitting has the sign of eQVzz, for the excited level's tabulated quadrupole moment Q of −132 mb (Stone, IAEA, INDC(NDS)-0833, 2021). A site's number counts its element's sites in the structure's order.", "The hyperfine field rests on the calculated magnetic order, leaves out its orbital and dipolar parts, and isn't given as a value. At Sb in Pd₂MnSb it was 15% too large (Phys. Rev. C 13, OSTI 7362589).", "The isomer shift is against CaSnO₃ or SnO₂, from the density at the nucleus by a straight line that is fitted to the measured shifts of 27 sites. How well it ranks similar crystals hasn't been tested.", "Spin–orbit coupling is left out, which can move the gradients at and beside Sn. In our tests it moved some heavy elements' by next to nothing, and Bi's in Bi₂Se₃ by over half.", "The gradients are those of the magnetic state, whose order, uneven filling of the orbitals or slight distortion can give a site a gradient or an asymmetry that the structure's symmetry forbids.", "The remaining notes are on the crystal's structure and ground state.", "r²SCAN can give a metal moments that are too large, or that the real one lacks, and can choose the wrong order."], "values": {"sites": {"Sn1": {"isomer_shift_mm_per_s": 1.74, "quadrupole_splitting_mm_per_s": -0.13, "Vzz_1e21_V_per_m2": 1.61, "asymmetry": 0, "Vzz_axis": "along c", "contact_hyperfine_field_T": null}, "Sn2": {"isomer_shift_mm_per_s": 1.79, "quadrupole_splitting_mm_per_s": 0.04, "Vzz_1e21_V_per_m2": -0.5, "asymmetry": 0, "Vzz_axis": "along c (towards a neighbouring La)", "contact_hyperfine_field_T": null}}, "mean_isomer_shift_mm_per_s": 1.77}, "structure": {"cell": {"a": 4.693, "c": 25.731}, "sites": [["La", "4e", 0, 0, 0.3047], ["Y", "8g", 0, 0.5, 0.0808], ["Sn", "2a", 0, 0, 0], ["Sn", "4e", 0, 0, 0.1708], ["O", "4e", 0, 0, 0.4084]], "relaxed_in": "r²SCAN", "starting_structure": "a calculated one from the Alexandria database"}, "ground_state": {"method": "r²SCAN", "program": "dft", "energy_above_hull_meV_per_atom": 48, "magnetic_order": "ferromagnetic", "kind_of_order_is_decided_in_this_method": false}, "notes_on_the_results": {"notes": ["At Sn1 the calculation gives a contact hyperfine field of −4.7 T, counted as positive along the crystal's net spin moment.", "At Sn2, a coarser mesh of k-points changes the quadrupole splitting by 0.01 mm/s.", "At Sn2 the calculation gives a contact hyperfine field of −7.7 T, counted as positive along the crystal's net spin moment.", "By Löwdin's projections, Sn1's valence shell holds 1.34 s and 3.45 p electrons, of which the p orbital along the axis of Vzz holds 1.09 electrons, and the two across it 1.18 each on average; Sn2's valence shell holds 1.37 s and 3.30 p electrons, of which the p orbital along the axis of Vzz holds 1.13 electrons, and the two across it 1.09 each on average. These counts move charge from anions to cations, so they compare only between sites with like neighbours, and to about 0.03 electron. In our tests an imbalance of under 0.2 electron followed the gradient poorly. In a few test crystals an s electron was worth about +3.6 mm/s of shift, and a p electron −0.4."]}, "run_times": {"this_property": ["r²SCAN single point with electric field gradients, 2 runs (11 atoms, spin-polarised): 36 s (324 k-points) and 43 s (675 k-points) on 16 vCPUs (AMD EPYC).", "r²SCAN single point (11 atoms, 324 k-points, spin-polarised): 43 s on 16 vCPUs (AMD EPYC).", "Together these used 33 vCPU-minutes."]}}